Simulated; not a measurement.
{"material": "amorphous Hf₇₉Ta₁₁Al₁₀ oxide", "family": "amorphous high-κ oxides", "design": {"base": "Hf", "second": "Ta", "second_percent": 11, "third": "Al", "third_percent": 10, "fourth": null, "fourth_percent": 0, "nitrogen": 0}, "nominal_atomic_percent": {"Al": 3.33, "Hf": 26.29, "O": 66.72, "Ta": 3.66}, "method": "One cell of this glass, which learned potentials quenched from the melt and DFT then relaxed. One cell's values scatter about the glass's. Springs kept the hot anions from pairing. So fast a quench leaves more disorder than a real glass has, and the composition may really crystallise or unmix. VASP then calculated the cells in r²SCAN+rVV10 at one k-point, without spin. A cell counts as relaxed if no force is over 0.15 eV/Å. A learned potential proposes how the ions follow a strain or a field, and directions in which it slides are pinned. That can leave one cell's modulus a fifth too high. The moduli are Voigt's averages, an upper bound. Neighbours are counted within 1.32 times the cation's usual distance to its three nearest anions, and their means are over the cations. The mean bond length averages each kind of bond's median. The formation energy is from the elements' crystals and molecules, whose runs had their own cutoff and k-meshes, with no correction. The electrons' responses are plain r²SCAN's. The spectrum is of independent electrons on a finer mesh, with the empty bands raised by HSE06's shift. Tauc's line is fitted where α is 30,000 to 200,000 per cm, and no gap is given where it ends well below the cells' lowest transitions. The index is at 633 nm, from ε∞ in a finite field, with that spectrum's dispersion.", "check_against_measurements": {"summary": "Against measurements on dense films and bulk glasses of oxides and oxynitrides, this method's mean error, and its root-mean-square error in a change, were: density 1% low and 5% (45 cases); Young's modulus 18% low and 21% (29 cases); index 1% high and 3% (34 cases); dielectric constant κ 3% low and 37% (76 cases); Tauc gap 13% low and 23% (31 cases, and 1 with no value). Over amorphous materials of all sorts, they were 1% high and 2% for 50 bond lengths, and 1% high and 13% for 53 coordination numbers. No formation energy or thermal conductivity was compared.", "properties": {"density": {"bar": "met", "least_change_taken_as_resolved": "12%"}, "Young's modulus": {"bar": "missed, with an error in a change of 21% (23% among films), against a bar of 11% and 64% for predicting no change", "least_change_taken_as_resolved": "26%"}, "refractive index": {"bar": "missed, with an error in a change of 4.1% among films, against a bar of 3.5% and 19% for predicting no change", "least_change_taken_as_resolved": "7%"}, "dielectric constant κ": {"bar": "missed, with an error in a change of 37% (45% among films), against a bar of 15% and 90% for predicting no change", "least_change_taken_as_resolved": "57%"}, "Tauc gap": {"bar": "missed, with an error in a change of 23%, against a bar of 9% and 39% for predicting no change", "least_change_taken_as_resolved": "26%"}, "mean bond length": {"bar": "missed, with an error in a change of 2.7% among films, against a bar of 2% and 22% for predicting no change", "least_change_taken_as_resolved": "4%"}, "mean coordination number": {"bar": "missed, with an error in a change of 13% (15% among films), against a bar of 10% and 69% for predicting no change", "least_change_taken_as_resolved": "17%"}}}, "atoms_in_the_cell": {"Al": 2, "Hf": 27, "O": 67, "Ta": 4}, "density_g_per_cm3": 8.898, "youngs_modulus_gpa": 134.26, "mean_coordination": 6.303, "mean_bond_length_angstrom": 2.085, "formation_energy_ev_per_atom": -3.567, "static_dielectric_constant": 17.293, "refractive_index": 2.073, "tauc_gap_ev": 4.863, "bulk_modulus_gpa": 111.369, "shear_modulus_gpa": 51.675, "electronic_dielectric_constant": 4.165, "hse06_gap_between_levels_at_gamma_ev": 4.631, "failures": [], "structure_from_the_learned_potential": {"cubic_cell_side_angstrom": 10.78, "positions_angstrom": {"Al": [[4.81, 1.814, 7.004], [2.413, 10.036, 2.557]], "Hf": [[0.289, 8.002, 4.693], [9.715, 2.026, 4.563], [6.741, 0.645, 4.899], [9.81, 6.491, 7.471], [6.689, 10.583, 1.618], [10.157, 7.713, 0.501], [2.154, 0.654, 9.926], [1.558, 2.856, 6.807], [3.956, 8.709, 0.241], [9.764, 10.013, 2.83], [0.453, 4.79, 4.478], [2.128, 5.412, 1.992], [8.224, 4.843, 10.011], [9.871, 10.731, 10.094], [6.789, 4.129, 6.958], [7.224, 8.114, 10.187], [4.186, 7.841, 3.658], [7.645, 4.046, 3.238], [5.428, 5.169, 1.217], [6.902, 1.295, 9.543], [1.579, 8.685, 7.969], [2.989, 6.283, 6.373], [4.87, 6.46, 9.011], [8.978, 9.885, 6.804], [1.434, 5.916, 9.657], [4.585, 9.646, 7.441], [7.613, 7.56, 2.678]], "O": [[2.782, 1.822, 8.36], [5.446, 0.77, 3.011], [9.101, 8.698, 9.712], [3.336, 5.322, 8.286], [0.931, 9.547, 3.388], [5.833, 9.618, 10.773], [3.349, 2.221, 5.91], [0.686, 6.232, 0.866], [7.459, 7.35, 4.696], [3.083, 10.661, 0.96], [3.216, 7.064, 10.169], [10.591, 8.565, 6.96], [2.677, 10.164, 6.752], [3.382, 9.704, 4.078], [5.773, 5.999, 7.032], [8.268, 7.842, 7.309], [3.564, 7.763, 7.732], [7.04, 9.738, 6.237], [4.095, 6.233, 4.8], [8.45, 0.271, 8.541], [1.984, 7.884, 5.712], [4.685, 3.459, 2.163], [4.866, 3.31, 7.975], [0.442, 1.299, 10.61], [10.175, 6.281, 5.489], [6.994, 6.166, 9.339], [4.807, 0.321, 5.827], [6.387, 2.227, 6.237], [1.99, 4.567, 5.863], [5.014, 8.453, 5.717], [7.711, 2.143, 3.78], [7.972, 8.999, 1.237], [1.234, 6.459, 3.572], [0.666, 10.426, 8.726], [9.658, 9.462, 4.878], [7.765, 10.343, 3.372], [4.946, 4.62, 10.117], [3.237, 9.705, 9.296], [2.487, 4.595, 0.081], [2.996, 8.403, 1.982], [10.58, 3.329, 5.893], [1.534, 3.917, 3.046], [8.518, 4.936, 7.552], [1.059, 1.146, 5.544], [10.037, 5.712, 9.502], [9.57, 3.99, 3.548], [5.907, 8.338, 8.463], [8.354, 6.655, 0.65], [8.682, 0.887, 5.813], [7.449, 3.125, 9.076], [7.375, 4.138, 1.004], [7.138, 4.495, 5.079], [1.468, 3.852, 8.637], [10.573, 9.667, 0.94], [5.505, 7.135, 0.267], [0.833, 7.94, 9.754], [3.986, 6.104, 2.247], [10.307, 1.093, 3.005], [3.336, 2.227, 0.033], [5.796, 8.576, 2.709], [1.107, 6.508, 7.693], [6.666, 5.815, 2.721], [5.399, 0.611, 8.321], [9.685, 7.798, 2.773], [2.8, 1.118, 3.143], [8.135, 0.676, 0.329], [5.685, 1.353, 0.55]], "Ta": [[3.362, 3.568, 9.326], [2.817, 0.494, 5.139], [4.189, 1.721, 1.805], [6.631, 7.632, 6.277]]}}, "structure_relaxed_by_dft": {"cubic_cell_side_angstrom": 10.756, "positions_angstrom": {"Al": [[4.794, 1.816, 6.98], [2.403, 10.012, 2.559]], "Hf": [[0.289, 7.983, 4.681], [9.681, 2.026, 4.557], [6.715, 0.63, 4.888], [9.801, 6.492, 7.463], [6.668, 10.558, 1.605], [10.137, 7.694, 0.496], [2.154, 0.649, 9.91], [1.538, 2.854, 6.802], [3.955, 8.683, 0.256], [9.733, 9.997, 2.82], [0.443, 4.778, 4.472], [2.122, 5.4, 1.995], [8.22, 4.838, 9.989], [9.856, 10.723, 10.073], [6.78, 4.114, 6.959], [7.217, 8.106, 10.142], [4.169, 7.81, 3.65], [7.617, 4.021, 3.226], [5.423, 5.171, 1.214], [6.884, 1.286, 9.523], [1.59, 8.659, 7.956], [3.006, 6.252, 6.362], [4.863, 6.451, 8.994], [8.959, 9.855, 6.787], [1.436, 5.898, 9.645], [4.579, 9.624, 7.426], [7.595, 7.548, 2.659]], "O": [[2.775, 1.82, 8.35], [5.428, 0.766, 3.009], [9.098, 8.689, 9.677], [3.321, 5.308, 8.281], [0.928, 9.548, 3.41], [5.833, 9.608, 10.717], [3.323, 2.217, 5.906], [0.681, 6.206, 0.868], [7.445, 7.344, 4.674], [3.082, 10.631, 0.966], [3.207, 7.052, 10.154], [10.578, 8.542, 6.94], [2.665, 10.125, 6.739], [3.389, 9.683, 4.061], [5.738, 5.968, 7.023], [8.251, 7.823, 7.288], [3.564, 7.742, 7.717], [7.01, 9.707, 6.226], [4.104, 6.185, 4.776], [8.436, 0.281, 8.517], [2.0, 7.84, 5.683], [4.693, 3.46, 2.172], [4.858, 3.304, 7.957], [0.443, 1.334, 10.576], [10.152, 6.268, 5.482], [6.983, 6.155, 9.312], [4.775, 0.32, 5.813], [6.364, 2.219, 6.209], [1.974, 4.558, 5.856], [4.992, 8.422, 5.696], [7.678, 2.121, 3.768], [7.964, 8.984, 1.219], [1.23, 6.449, 3.558], [0.68, 10.399, 8.718], [9.616, 9.433, 4.864], [7.739, 10.298, 3.361], [4.946, 4.616, 10.087], [3.25, 9.685, 9.279], [2.51, 4.59, 0.096], [2.958, 8.376, 1.982], [10.541, 3.329, 5.888], [1.525, 3.897, 3.045], [8.51, 4.931, 7.561], [1.029, 1.142, 5.543], [10.019, 5.742, 9.491], [9.539, 3.976, 3.54], [5.908, 8.316, 8.413], [8.327, 6.649, 0.64], [8.652, 0.874, 5.802], [7.431, 3.118, 9.052], [7.356, 4.131, 0.993], [7.157, 4.482, 5.086], [1.46, 3.843, 8.629], [10.559, 9.654, 0.934], [5.498, 7.132, 0.252], [0.845, 7.931, 9.743], [3.982, 6.108, 2.232], [10.274, 1.099, 2.994], [3.328, 2.218, 0.039], [5.765, 8.563, 2.659], [1.12, 6.5, 7.686], [6.656, 5.804, 2.722], [5.385, 0.618, 8.295], [9.673, 7.788, 2.76], [2.778, 1.117, 3.138], [8.125, 0.671, 0.33], [5.674, 1.352, 0.55]], "Ta": [[3.365, 3.558, 9.307], [2.793, 0.484, 5.128], [4.17, 1.721, 1.809], [6.609, 7.604, 6.261]]}}, "run_times": ["melt and quench on the learned potential PET-MAD-S 1.6 (with VASP's single points, to correct its pressure), 6 runs (99 to 102 atoms): 3,009 to 6,540 s each on 4 vCPUs (Intel Xeon).", "r²SCAN+rVV10 relaxation in VASP, 6 runs (99 to 102 atoms): 423 to 1,664 s each on 16 vCPUs (AMD EPYC).", "r²SCAN response to a field in VASP, 4 runs (99 to 102 atoms): 1,259 to 1,919 s each on 16 vCPUs (AMD EPYC, Intel Xeon).", "r²SCAN+rVV10 force constants in VASP, 4 runs (99 to 102 atoms): 581 to 1,580 s each on 16 vCPUs (AMD EPYC, Intel Xeon).", "r²SCAN+rVV10 elastic constants in VASP, 6 runs (99 to 102 atoms): 633 to 1,279 s each on 16 vCPUs (AMD EPYC, Intel Xeon).", "HSE06 levels in VASP, 4 runs (99 to 102 atoms): 184 to 438 s each on 16 vCPUs (AMD EPYC).", "r²SCAN optical spectrum in VASP, 4 runs (99 to 102 atoms): 506 to 1,109 s each on 16 vCPUs (AMD EPYC, Intel Xeon)."]}